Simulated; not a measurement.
{"formula": "CuMnSnS4", "space_group": "Imma", "property": "relaxed structure and formation energy", "method": {"name": "r²SCAN", "program": "dft", "known_error": "On magnetic metals in our tests, it missed measured formation enthalpies by 0.08 eV per atom and volumes by 2% on average. Its competing phases and elements may have used any of our builds. Put on one zero, their energies agreed within 0.13 meV per atom in nine of ten, but about one magnetic run in fifty ended in another state."}, "notes": ["A learned potential took the relaxation's first steps, and DFT finished it. No distortion of lower symmetry was looked for, except any that an order of spins or orbitals brings, so the crystal may be unstable against one.", "The values with spin–orbit coupling rest on a further run, with no atom moved and the spins started along c. All the others leave it out.", "The hull is built from a list of measured and predicted phases of these elements, in the same method. Most of those were relaxed by a learned potential and then loosely by DFT, which in a few left the potential's cell as it was.", "In our tests the cohesive energies of 22 transition metals missed by 0.4 eV per atom on average, and a compound carries its elements' errors in proportion.", "The states at the Fermi level are averaged over about 0.1 eV.", "A label such as S1 counts that element's sites, in the structure's order.", "Our list of phases has no other structure of this formula, so none was compared.", "Without a U, r²SCAN can turn an insulating sulfide or selenide with moments into a metal, as r²SCAN did GaV₄S₈ in our tests, though most such metals had no gap in HSE06 either.", "r²SCAN can give a metal moments that are too large, or that the real one lacks, and can choose the wrong order."], "structure": {"cell": {"a": 7.166, "b": 7.311, "c": 10.295}, "sites": [["Cu", "4e", 0, 0.25, 0.6369], ["Mn", "4c", 0.25, 0.25, 0.25], ["Sn", "4a", 0, 0, 0], ["S", "8h", 0, 0.0164, 0.248], ["S", "8i", 0.2494, 0.25, 0.4942]], "relaxed_in": "r²SCAN", "before_relaxation": {"source": "a calculated one from the Alexandria database", "space_group": "Imma", "cell": {"a": 7.183, "b": 7.347, "c": 10.187}, "sites": [["Cu", "4e", 0, 0.25, 0.6318], ["Mn", "4c", 0.25, 0.25, 0.25], ["Sn", "4a", 0, 0, 0], ["S", "8h", 0, 0.0219, 0.2525], ["S", "8i", 0.2449, 0.25, 0.482]]}}, "values": {"formation_energy_eV_per_atom": -0.64, "energy_above_hull_meV_per_atom": 3, "cohesive_energy_eV_per_atom": 3.81, "band_gap_eV": 0.0, "states_at_fermi_level_per_eV_per_atom": 0.29, "unenhanced_sommerfeld_coefficient_mJ_per_K2_per_mol_of_atoms": 0.68, "density_g_per_cm3": 4.5, "volume_Å3_per_atom": 19.26, "magnetic_order": "ferromagnetic", "kind_of_order_is_decided_in_this_method": true, "net_moment_μB_per_formula_unit": 4.0, "formation_energy_with_spin_orbit_eV_per_atom": -0.638, "band_gap_with_spin_orbit_eV": 0.0, "states_at_fermi_level_with_spin_orbit_per_eV_per_atom": 0.29, "dimensions_of_bonding": 3, "is_polar": false, "nearest_neighbours_Å": {"Cu–S": 2.28, "Mn–S": 2.48, "Sn–S": 2.56}, "neighbours": {"Cu": "4 S (2 at 2.28 and 2 at 2.31 Å) [CuS₄ tetrahedron, angles 101 to 117°]", "Mn": "6 S (4 at 2.48 and 2 at 2.51 Å) [MnS₆ octahedron]", "Sn": "6 S at 2.56 Å [SnS₆ octahedron, angles 87 to 93°]", "S1": "1 Cu at 2.28 Å, 2 Mn at 2.48 Å and 1 Sn at 2.56 Å", "S2": "1 Cu at 2.31 Å, 1 Mn at 2.51 Å and 2 Sn at 2.56 Å"}, "shortest_distances_of_other_pairs_Å": {"Mn–Mn": 3.58, "Mn–Sn": 3.63, "Sn–Sn": 3.66}, "lowest_mixture_of_other_formulas": [{"formula": "Cu2MnSn3S8", "space_group": "R-3m", "share_of_atoms": 0.667, "formation_energy_eV_per_atom": -0.57, "structure_is_from": "the Materials Project"}, {"formula": "CuMn2S4", "space_group": "Fd-3m", "share_of_atoms": 0.333, "formation_energy_eV_per_atom": -0.788, "structure_is_by_analogy": true}], "energy_above_that_mixture_meV_per_atom": 3}, "notes_on_the_results": {"notes": ["Through its 4 S, Cu shares corners with 6 Mn and 6 Sn. Through its 6 S, Mn shares edges with 2 Mn and 4 Sn, and corners with 6 Cu. Through its 6 S, Sn shares edges with 4 Mn and 2 Sn, and corners with 6 Cu.", "The formation energy is relative to fcc Cu, antiferromagnetic δ-Mn (lower in r²SCAN than its usual form), grey Sn and orthorhombic S₈.", "It has no gap, as the valence and conduction bands overlap, by at least 0.58 eV.", "With spin–orbit coupling it has no gap, as the valence and conduction bands, of both spins together, overlap by at least 0.47 eV. Without it there is none, as they overlap by at least 0.55 eV. The two overlaps come from different k-points, so a change in them needn't all be the coupling's."]}, "run_times": {"relaxation_and_ground_state": ["The learned potential PET-OMat, first guess at the structure, which DFT may not use (14 atoms): 10 s on 4 vCPUs (AMD EPYC).", "r²SCAN single point (14 atoms, 48 k-points, spin-polarised): 27 s on 4 vCPUs (AMD EPYC).", "r²SCAN single point, 17 runs (spin-polarised): from 8 s (14 atoms, 192 k-points, light settings) to 75 s (56 atoms, 96 k-points) on 16 vCPUs (AMD EPYC), summing to 9.2 min.", "r²SCAN relaxation, 4 runs (spin-polarised): from 24 s (14 atoms, 144 k-points, 7 steps) to 3.2 min (56 atoms, 36 k-points, 9 steps) on 16 vCPUs (AMD EPYC), summing to 4.8 min.", "r²SCAN single point (14 atoms, 48 k-points, spin-polarised): 13 s on 4 vCPUs (AMD EPYC).", "r²SCAN relaxation (14 atoms, 144 k-points, spin-polarised, 7 steps): 28 s on 16 vCPUs (AMD EPYC).", "r²SCAN single point with band energies, 4 runs (14 atoms, 7×7×7 k-mesh, spin-polarised): from 19 s (bands at 4 k-points) to 38 s (bands at 153 k-points) on 16 vCPUs, summing to 1.8 min.", "r²SCAN single point with density of states (14 atoms, 4×4×4 k-mesh, 8×8×8 k-mesh for the density of states, spin-polarised): 17 s on 16 vCPUs (AMD EPYC).", "r²SCAN+SOC single point with density of states (14 atoms, 4×4×4 k-mesh, 8×8×8 k-mesh for the density of states): 3.2 min on 16 vCPUs (AMD EPYC).", "r²SCAN+SOC single point with band energies (14 atoms, 4×4×4 k-mesh, bands at 18 k-points): 1.9 min on 16 vCPUs (AMD EPYC).", "Together these used 5.8 vCPU-hours."]}}